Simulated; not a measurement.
{"formula": "BaNbO3", "space_group": "Pm-3m", "property": "barrier to an atom's migration", "of": {"atom": "O", "mechanism": "interstitial", "path": "the easiest that leads in all three directions"}, "method": {"name": "r²SCAN in a supercell, on paths from nudged elastic bands in the learned potential PET-OMat", "program": "The DFT code, with UPET 0.3.1 and ASE 3.30 for the paths"}, "notes": ["The barrier is the least energy, above the lowest form of one isolated interstitial, at which the hops that were found join into one network in three directions. The energy to make the interstitial, its binding to other defects, and zero-point motion are left out.", "Each energy has its own size correction, for the strain between the defect and its periodic copies, which the potential finds in a cell of 320 atoms.", "The atoms may move in turn, so at the saddle the one that moves farthest needn't be in the bottleneck.", "Within one search, any second potential only recalculates the energies, with no atom moved, and its figures aren't given here.", "The search follows a limited number of forms and hops, and can miss a lower path.", "Fixed settings of the search for hops, unless a run says otherwise: BFGS relaxes the defect's forms to 0.015 eV/Å or for 150 steps, whichever comes first. A band starts with 5 to 9 images between its ends, and has springs of 1 eV/Å² and the improved tangent. FIRE moves it to 0.3 eV/Å or for 25 steps, and then, with its top image climbing and looser limits for the others, to 0.04 eV/Å or for 80 steps. A band that passes a resting place is split there. A top image that hasn't settled is then moved on its own, by BFGS. A hop is given up if its ends relax to other places, if over 0.12 eV/Å is left on its top image, or if an atom jumps over 2.2 Å between images. In a larger cell BFGS relaxes each form and saddle to 0.01 eV/Å or for 110 steps, with a saddle kept from moving along its band. Any band still running 120 minutes into the search is stopped, and so is any relaxation at 180 minutes.", "Fixed settings of DFT's correction of a hop: it takes up to 10 quasi-Newton steps, which start from the potential's force constants and move no atom over 0.2 Å. They end once the next is predicted to change the energy by under 0.02 eV, or 0.06 after the last that is allowed, and that change is added. A saddle whose first forces reach 0.15 eV/Å (rms) is also tested by a step off it."], "structure": {"cell": {"a": 4.1}, "sites": [["Ba", "1a", 0, 0, 0], ["Nb", "1b", 0.5, 0.5, 0.5], ["O", "3c", 0, 0.5, 0.5]], "relaxed_in": "r²SCAN", "starting_structure": "a calculated one from the Materials Project"}, "values": {"barrier_in_all_three_directions_eV": 1.33, "hops_calculated_in_DFT": [{"between": "two like forms of the interstitial", "atoms_move_by_Å": [2.51, 1.08, 1.08], "saddle_above_the_lowest_form_eV": 1.33}], "neighbours_of_the_atom_that_moves_farthest": {"at_the_limiting_saddle": "2 Nb at 2.05 Å and 1 Ba at 2.24 Å", "nearest_other_atom_there": "O at 2.06 Å", "nearest_Nb_there_had_they_not_moved": "2.29 Å"}, "size_correction_in_the_barrier_eV": -0.24, "by_the_learned_potential_alone": {"barrier_in_all_three_directions_eV": 1.43, "energies_along_the_limiting_hop_without_size_correction_eV": [0.0, 0.69, 1.66, 0.73, 0.0, 0.35, 0.8, 0.33, 0.01], "limiting_hop_bows_by_Å": 0.7}}, "ground_state": {"method": "r²SCAN", "program": "dft", "energy_above_hull_meV_per_atom": 0, "magnetic_order": "none"}, "notes_on_the_results": {"notes": ["The supercell has 80 atoms and repeats every 11.6 Å, with the crystal's lattice held. The interstitial is neutral, since the crystal is a metal. PET-MAD was tried first, but didn't reach the saddle of a hop that might decide the barrier.", "The potential's own values, the hops' lengths and the size corrections come from structures that the learned potential PET-OMat relaxed and DFT didn't. The potential was trained on PBE.", "As the potential relaxes it, without DFT, the interstitial is a pair of O atoms 2.16 Å apart, in place of one on a site of O.", "In the potential, and before any correction for the cell's size, the limiting hop has a resting place on the way, 1.66 eV below the saddle.", "On the potential's interstitial and saddle, r²SCAN found forces of 0.13 eV/Å (rms). Relaxing them in r²SCAN moved atoms by up to 0.07 Å. That took 1 step for the interstitial and 1 step for the saddle.", "The easiest path, which crosses the crystal in the ab plane, takes 0.60 eV, by a calculation that rests partly on structures which only the potential PET-MAD relaxed."]}, "run_times": {"this_property": ["The learned potential PET-MAD, relaxations and nudged elastic bands for an interstitial's hops (81 atoms, at least 2 paths, minima and saddles relaxed again with 321 atoms): 6.5 min on 16 vCPUs (Intel Xeon).", "The learned potential PET-OMat, relaxations and nudged elastic bands for an interstitial's hops (81 atoms, at least 2 paths, minima and saddles relaxed again with 321 atoms): 3.4 min on 16 vCPUs (AMD EPYC).", "The learned potential PET-OMat, finite-difference Hessian to precondition DFT's steps, 2 runs (81 atoms): 55 to 57 s each on 4 vCPUs (AMD EPYC).", "r²SCAN single point, 5 runs (81 atoms, 4×4×4 k-mesh): 62 s to 7.3 min each on 16 vCPUs, summing to 13 min.", "Together these used 6.2 vCPU-hours."]}}